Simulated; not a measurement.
{"step": "Ni(dmap)2* → Ni(CH3N(CH3)CHCH(CH3)O)(dmap)* + H*", "covered_by": "dmap*, 2 in the cell, or 1.3 a nm²", "abbreviations": {"dmap": "1-dimethylamino-2-propoxide, C5H12NO"}, "face": "NiSi(111)", "about": "Part of a network of reactions for the thermal atomic layer deposition of NiSi on itself. The slab was cut from the crystal at rev-vdW-DF2's lattice (a = 5.156, b = 3.364, c = 5.600 Å), and is 8.2 Å thick, with its lowest 57% of atoms held and Ni and Si outermost. In rev-vdW-DF2 it had the lowest surface energy, by only 1 to 3%, of 39 endings of 9 low-index faces that aren't polar, each in its smallest cell, at chemical potentials midway between those of the film's equilibria with its two neighbouring solids. In rev-vdW-DF2's tests of this slab with Cl, CO and an adatom, a finer k-mesh than the energies' moved an energy of adsorption by up to 0.01 eV (0.8%), a wider cell (where the site was the same) by 0.009 eV (0.7%), and more held layers by 0.03 eV (2.3%), where the percentages are of those energies' mean size.", "method": "Plane-wave PAW DFT in our DFT code. rev-vdW-DF2 made the structures and vibrations, from starts that learned potentials proposed, and r²SCAN+rVV10, optB88-vdW and RPBE are single points on those structures. optB88-vdW is close kin to rev-vdW-DF2, so their agreement shows little. RPBE has no dispersion, so it binds large fragments too weakly, to the slab and to each other. A star marks what is adsorbed. Energies are electronic, with no zero-point energy unless they say so. PET-MAD ran with D3 dispersion. The slab is Ni56Si64, with its lowest 68 atoms held, in a cell of 1.54 nm² by 27.5 Å, with a dipole correction. Its k-mesh is 2×2 shifted for structures and 3×3 shifted for energies, which are extrapolated from a Gaussian smearing of 0.2 eV. Each energy had a search for lower electronic states. rev-vdW-DF2's also tested for a magnet, and the other methods have spin only where it found one. In a bond or a structure the slab's atoms are marked (s) and the layer's (l), and z is from the slab's highest atom under the layer alone. Atoms count as bonded within 1.22 times the sum of their covalent radii plus 0.1 Å, and hollows of different stacking aren't told apart. Wavenumbers are with the slab held still, so by the reduced mass the stretch of a bond to one of its atoms is too low, by up to about half where that atom is much the lighter. The layer is held still too, so the stretch of a heavy atom's bond to one of its light atoms can be several times too low. The layer's copies are spectators, and whatever the equation names is added to them. Every structure has that same count, which stay whole on the slab but are arranged anew, and its energy is taken against the layer alone, as its own search arranged it, which needn't be the lowest way. What is added can squeeze the spectators into the rest of a small cell, which can cost more than on a wide face at this coverage. Only a metal atom that is added, bare or in a complex, may bond to spectators, and not if one of its ligands is their like. Any other bond to one counts as another species, and so as another step. Whether such a layer would form, or last at a process's temperature, isn't tested here. Each reactant and product is at its lowest found, in a cell of its own with the whole layer. But Ni(dmap)2* was sought by landing the free molecule, so a lower form may lie behind a barrier. A path may pass through such a form, and the values still count from the given one.", "the_layer_alone_in_rev-vdW-DF2": {"copies_by_their_bonds": {"N to 1 Si; O to 1 Si": 2}}, "search": "The learned potential PET-MAD began 18 scans and 40 guesses with the bonds half made, tried tops in 80 further arrangements of the spectators, and refined the lowest. A further search put DFT's top on the clean face among the spectators. Another search began from a low pose of Ni(dmap)2* that DFT had relaxed. DFT tried only the lowest few paths, and a lower one may exist. Moves between sites, of the spectators too, are taken to be faster than the step.", "known_errors": ["Against 15 barriers of small molecules on Ru, Rh, Ir and NiAl, derived from measurements (three are those of functionals that match molecular beams, one of them RPBE), the mean absolute error was 0.41 eV (46% of the mean size) in rev-vdW-DF2, 0.50 (55%) in r²SCAN+rVV10, 0.35 (39%) in optB88-vdW and 0.16 (18%) in RPBE. On average rev-vdW-DF2 put the 7 from the gas 0.56 eV (77%) too low, the 5 splittings on the surface 0.29 eV (31%) too low and the 3 recombinations 0.28 eV (22%) too high. In rev-vdW-DF2, 29 differences between them of over 0.2 eV (0.87 on average) were 58% off, and 86% had the right sign. So rev-vdW-DF2 missed our pass mark (0.2 eV and 25%, with differences under 50% off and 85% right in sign). RPBE met it. Trends between faces are barely tested. No measured case had a halogen, a precursor or a large ligand, or was on Mo or a silicide.", "In all 26 whole reactions that were checked against tabulated enthalpies (of metal halides, carbonyls and RuO₄), all four methods put the way from the gaseous precursor to the film too far uphill, by a mean 1.6 to 1.9 eV a molecule (47% to 57% of the mean size). Their spread doesn't show this error, and how it's shared among the steps is unknown.", "That check is of clean faces. Among spectators only two values were checked, water's binding among O on Ru and CO's barrier to burning among O on Rh (with 0.44 of a layer, against the measured 0.5), and the mean absolute error was 0.18 eV (20% of the mean size) in rev-vdW-DF2, 0.33 (37%) in r²SCAN+rVV10, 0.18 (21%) in optB88-vdW and 0.27 (30%) in RPBE. These are too few for a pass.", "A lower arrangement may exist. A fragment that is no step's reactant has seldom had such a start.", "Of 161 random states and tops on covered faces, a search twice as long from another seed found one lower by over 0.1 eV for 29 (18%), by 1.12 eV at most, and only a higher one for 25. It found one for 1 of the 2 that had none.", "In 14 random cases with no spin in the narrower cells, VASP's r²SCAN+rVV10 gave the saddles' heights over their two ends within 0.008 eV of this program's on average (1.0% of their mean size), and 0.04 eV at worst."], "outcome": "The top is a saddle that was converged on DFT's forces, with a negative curvature along its mode. DFT relaxations from its two sides gave the structures before and after it. Those could stop at 0.05 eV/Å, so either may be a shelf and no true minimum.", "top_above_the_reactants_eV": {"covered": {"rev-vdW-DF2": 1.66, "r²SCAN+rVV10": 1.81, "optB88-vdW": 1.75, "RPBE": 1.88, "range": "0.22 eV, 12% of their mean size (0.15 eV without RPBE)"}, "clean": {"rev-vdW-DF2": 2.13, "r²SCAN+rVV10": 2.24, "optB88-vdW": 2.23, "RPBE": 2.57}}, "top_above_the_free_molecule_eV": {"covered": {"rev-vdW-DF2": -2.62, "r²SCAN+rVV10": -2.69, "optB88-vdW": -2.93, "RPBE": -0.29, "range": "2.64 eV, 124% of their mean size (0.31 eV without RPBE)", "signs": "agree"}, "clean": {"rev-vdW-DF2": -2.58, "r²SCAN+rVV10": -2.83, "optB88-vdW": -2.64, "RPBE": -0.16}}, "rise_of_the_top_from_the_clean_face_eV": {"rev-vdW-DF2": -0.04, "r²SCAN+rVV10": 0.14, "optB88-vdW": -0.29, "RPBE": -0.13, "range": "0.43 eV, 287% of their mean size (0.43 eV without RPBE)", "signs": "differ"}, "entrance": "PET-MAD pressed the molecule through the layer onto the slab and lifted it off in several ways, and DFT relaxed only the highest point of the lowest one or two, with the height of its centre held and springs that keep its bonds from stretching far, which can raise it. A point whose layer then moved by over 0.8 Å is passed over, so the easiest way in may be lower. It lay 6.0 Å from the slab, and at -0.09 eV against the free molecule in rev-vdW-DF2. So no clear barrier over the gas was seen, but the potential may hide one further in. The layer moved by up to 0.4 Å in that relaxation, so a point further in may lie higher.", "rates": {"about": "By transition-state theory, at kT/h over the highest in free energy of the top and the two sides, with no tunnelling, diffusion or count of equivalent paths. Where two fragments meet, a constant is per site, and is to be multiplied by both coverages. The adsorbate's atoms vibrate harmonically on a rigid slab, with imaginary modes and those under 50 cm⁻¹ raised to that, which understates the entropy of what is loosely bound. They leave out the layer's own vibrations and the entropy of its arrangements. The products apart have no energy here, so no rise to them is counted.", "°C": [200, 300, 400], "forward": {"rev-vdW-DF2_zero_point_change_to_the_top_eV": -0.2, "rev-vdW-DF2_prefactor_over_the_top_at_300_°C_per_s": "1.6e+13", "log10_rate_constant_per_s": {"rev-vdW-DF2": [-2.5, 0.4, 2.4], "r²SCAN+rVV10": [-4.0, -0.9, 1.3], "optB88-vdW": [-3.4, -0.4, 1.7], "RPBE": [-4.8, -1.6, 0.7], "range": [2.3, 2.0, 1.7], "range_without_RPBE": [1.5, 1.3, 1.1]}}, "from_the_gas": {"about": "Of an ideal gas that is trapped at every collision, and then either leaves or takes this step, on 15 sites a nm². It assumes a free way to where the path begins, which may be a ready hole in the layer, so the real chance may be orders of magnitude lower.", "collisions_per_site_and_s_at_10_Pa": [5000.0, 4500.0, 4200.0], "log10_chance_per_collision_if_the_way_in_is_free": {"rev-vdW-DF2": [0.0, 0.0, 0.0], "r²SCAN+rVV10": [0.0, 0.0, 0.0], "optB88-vdW": [0.0, 0.0, 0.0], "RPBE": [-0.9, -1.5, -1.9], "range": [0.9, 1.5, 1.9], "range_without_RPBE": [0.0, 0.0, 0.0]}}}, "in_rev-vdW-DF2": {"apart": {"Ni(dmap)2*": "Ni to 2 Ni and 3 Si; O to 1 Si (×2)"}, "along_the_path": {"before": {"eV_against_the_top_on_the_structures_mesh": -1.64, "parting_C9–H11_Å": 1.1, "bonded": "Ni to 2 Ni and 3 Si; O to 1 Si (×2)"}, "top": {"eV_against_the_top_on_the_structures_mesh": 0.0, "parting_C9–H11_Å": 1.91, "bonded": "Ni to 2 Ni and 3 Si; O to 1 Si (×2); H to 1 Ni"}, "after": {"eV_against_the_top_on_the_structures_mesh": -0.71, "parting_C9–H11_Å": 3.3, "bonded": "Ni to 2 Ni and 3 Si; O to 1 Si (×2); H to 1 Ni"}}, "at_the_top": {"bonds_to_the_slab_Å": {"Ni1–Si(s)": [2.14, 2.25, 2.47], "Ni1–Ni(s)": [2.61, 2.66], "O8–Si(s)": [1.75], "H11–Ni(s)": [1.65], "O27–Si(s)": [1.69]}, "own_bonds_Å": {"C2–C6": 1.53, "C6–O8": 1.44, "C6–C9": 1.51, "C9–N12": 1.35, "N12–C13": 1.45, "N12–C17": 1.46, "C21–C25": 1.52, "C25–O27": 1.44, "C25–C28": 1.55, "Ni1–N31": 2.09, "C28–N31": 1.5, "N31–C32": 1.48, "N31–C36": 1.48}, "bader_charge_e": -1.55, "bader_charges_e": {"Ni1": -0.11, "C2": 0.03, "C6": 0.5, "O8": -1.29, "C9": 0.45, "N12": -1.1, "C13": 0.32, "C17": 0.32, "C21": 0.03, "C25": 0.49, "O27": -1.33, "C28": 0.27, "N31": -0.92, "C32": 0.3, "C36": 0.28}, "work_function_eV": {"the_layer_alone": 3.06, "with_it": 2.86}, "wavenumbers_cm-1": "402i 39 61 81 93 105 107 122 127 130 139 149 162 168 183 195 199 203 222 231 240 256 263 268 288 310 334 342 353 365 408 410 433 443 466 485 488 518 593 627 629 677 827 838 856 862 888 911 934 971 1009 1018 1025 1039 1066 1072 1080 1087 1088 1100 1108 1122 1145 1152 1163 1199 1220 1252 1282 1296 1322 1333 1343 1347 1347 1359 1381 1392 1398 1405 1413 1418 1423 1427 1430 1431 1433 1436 1439 1446 1451 1456 1460 1498 2847 2859 2865 2867 2882 2884 2897 2941 2947 2950 2987 2988 3002 3009 3012 3017 3026 3038 3045 3046 3047 3069 3079", "to_the_nearest_spectators_Å": ["H14–O(l) 2.22", "H19–H(l) 2.25"], "structure_Å": "Ni1 0.00 0.00 0.97; C2 2.94 0.95 3.87; H3 3.81 0.73 4.52; H4 2.93 2.03 3.66; H5 2.03 0.69 4.42; C6 3.07 0.19 2.55; H7 4.03 0.48 2.08; O8 2.05 0.62 1.64; C9 3.09 -1.31 2.74; H10 2.24 -1.79 3.24; H11 2.04 -1.88 1.24; N12 4.27 -1.95 2.88; C13 4.25 -3.35 3.26; H14 3.55 -3.90 2.63; H15 3.98 -3.47 4.33; H16 5.25 -3.78 3.10; C17 5.57 -1.31 2.90; H18 5.84 -1.02 3.93; H19 5.60 -0.42 2.25; H20 6.33 -2.01 2.52; C21 -2.92 -3.05 3.74; H22 -2.97 -4.13 3.58; H23 -2.15 -2.84 4.49; H24 -3.89 -2.71 4.13; C25 -2.65 -2.34 2.41; H26 -1.71 -2.73 1.95; O27 -3.76 -2.66 1.56; C28 -2.54 -0.81 2.57; H29 -3.11 -0.50 3.47; H30 -3.01 -0.33 1.69; N31 -1.16 -0.23 2.69; C32 -0.37 -0.98 3.67; H33 -0.88 -1.03 4.65; H34 -0.18 -2.00 3.31; H35 0.59 -0.47 3.81; C36 -1.30 1.17 3.17; H37 -0.31 1.63 3.24; H38 -1.91 1.74 2.46; H39 -1.78 1.18 4.18; Ni(s) 0.61 0.22 -1.61; Si(s) -0.58 1.78 -0.29; Si(s) -0.99 -1.19 -0.51; Ni(s) 1.16 -2.06 -0.14; Si(s) 2.27 0.07 -0.01; Si(s) -3.57 -3.15 -0.05; O(l) 3.18 -5.85 1.65; H(l) 7.34 1.00 2.35"}}, "notes": ["Past the top further bonds part, to give NiH(dmap)* + CH3N(CH3)CHCH(CH3)O*, so the path doesn't end at the equation's products."], "notes_on_the_results": {"doubts": ["In rev-vdW-DF2 1 of 6 starts of Ni(dmap)2* on the clean face didn't stay as they were. The lowest of those became Ni(dmap)* + dmap*, 0.53 eV above the given state, which may be short-lived."]}, "run_times": ["a search for a fragment's layers with the learned potential PET-MAD (272 atoms): 9,160 s on 16 vCPUs (AMD EPYC).", "anneals by molecular dynamics, and relaxations with a learned potential, and not DFT (158 atoms): 177 s on one shared H100.", "relaxations with a learned potential, and not DFT (158 atoms): 1 s on one shared H100.", "rev-vdW-DF2 relaxation of a slab in our DFT code, 4 runs (158 atoms): 299 to 926 s each on 16 vCPUs (AMD EPYC).", "rev-vdW-DF2 single point on a slab in our DFT code, with a search for lower electronic states, 4 runs (158 to 197 atoms): 63 to 1,225 s each on 16 vCPUs (AMD EPYC, Intel Xeon).", "a search for a fragment's poses with the learned potential PET-MAD (159 atoms): 4,550 s on 16 vCPUs (Intel Xeon).", "a search for a step's saddles with the learned potential PET-MAD, 4 runs (159 to 197 atoms): 1,441 to 6,044 s each on 16 vCPUs (AMD EPYC, Intel Xeon).", "a search for a fragment's poses among spectators with the learned potential PET-MAD (197 atoms): 2,954 s on 16 vCPUs (Intel Xeon).", "rev-vdW-DF2 search for a saddle and its ends in our DFT code, with the learned potential PET-MAD choosing the steps, 4 runs (197 atoms): 1,483 to 2,843 s each on 16 vCPUs (AMD EPYC, Intel Xeon).", "r²SCAN+rVV10 single point on a slab in our DFT code, with a search for lower electronic states, 2 runs (158 to 197 atoms): 632 to 638 s each on 16 vCPUs (Intel Xeon).", "optB88-vdW single point on a slab in our DFT code, with a search for lower electronic states, 2 runs (158 to 197 atoms): 124 to 156 s each on 16 vCPUs (Intel Xeon).", "RPBE single point on a slab in our DFT code, with a search for lower electronic states, 2 runs (158 to 197 atoms): 120 to 123 s each on 16 vCPUs (Intel Xeon).", "rev-vdW-DF2 force constants of an adsorbate by finite differences in our DFT code, 7 runs (197 atoms): 869 to 2,110 s each on 16 vCPUs (AMD EPYC, Intel Xeon)."]}